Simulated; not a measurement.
{"formula": "ScMgRh5P2", "space_group": "P4/mmm", "property": "plasma frequency and Fermi velocity", "method": {"name": "r²SCAN", "program": "The DFT code and BoltzTraP2 26.3.1", "known_error": "In our tests on 28 metals, its plasma frequencies missed the measured ones by 13% in the median and were mostly too high, most of all in the magnets Fe and FeSn, at 1.7 and 2.6 times the measured."}, "notes": ["BoltzTraP2 interpolated the bands from 936 irreducible k-points. The sums over the Fermi surface are at 300 K, without spin–orbit coupling. The plasma frequency is Drude's, unscreened. All electrons are taken to have one mean free path λ, which isn't calculated. Correlations that make electrons heavier are left out."], "structure": {"cell": {"a": 4.012, "c": 8.184}, "sites": [["Sc", "1a", 0, 0, 0], ["Mg", "1b", 0, 0, 0.5], ["Rh", "1d", 0.5, 0.5, 0.5], ["Rh", "4i", 0, 0.5, 0.2644], ["P", "2h", 0.5, 0.5, 0.1365]], "relaxed_in": "r²SCAN", "starting_structure": "a calculated one from the Alexandria database"}, "values": {"plasma_frequency_eV": 4.3, "rms_fermi_velocity_1e5_m_per_s": 3.96, "resistivity_times_mean_free_path_1e-16_ohm_m2": 11.4, "lowest_plasma_frequency_eV": 4.22, "highest_plasma_frequency_eV": 4.46, "resistivity_times_mean_free_path_along_best_axis_1e-16_ohm_m2": 11.1, "resistivity_times_mean_free_path_along_worst_axis_1e-16_ohm_m2": 12.1}, "ground_state": {"method": "r²SCAN", "program": "dft", "energy_above_hull_meV_per_atom": 79, "magnetic_order": "none"}, "notes_on_the_results": {"notes": ["The plasma frequency is 4.22 eV in the ab plane and 4.46 along c, with a root mean square of 4.30. On their own k-mesh, these sums have 0.66 states per eV and atom at the Fermi level.", "The resistivity times λ is 11.1 × 10⁻¹⁶ Ω m² in the ab plane and 12.1 along c, with a harmonic mean of 11.4."]}, "run_times": {"this_property": ["r²SCAN single point with band energies (9 atoms, 384 k-points, bands at 65 k-points): 13 s on 4 vCPUs (AMD EPYC).", "r²SCAN single point with band energies, 6 runs (9 atoms, 384 k-points): from 5 s (bands at 160 k-points) to 23 s (bands at 320 k-points) on 16 vCPUs, summing to 73 s.", "BoltzTraP2, band interpolation and Boltzmann transport, 4 runs (9 atoms, 6 bands): from 4 s (65 irreducible k-points) to 9 s (936 irreducible k-points) on 4 vCPUs (Intel Xeon), summing to 23 s.", "Together these used 22 vCPU-minutes."]}}